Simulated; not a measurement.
{"formula": "Ba4Ag3Ge20", "space_group": "Pm-3n", "property": "sound speeds, the Debye temperature, and rough estimates of the thermal conductivity", "method": {"name": "Christoffel's equation for sound, starting from the crystal as relaxed in r²SCAN", "program": "VASP 6.6.1", "in_general": "The elastic constants, from strained cells in the ground state's own method, give the speeds and the Debye temperature. Cahill's model gives the conductivity of a glass, and Slack's formula a rough one for the crystal, with no scattering calculated and the anharmonicity guessed from Poisson's ratio. In our test on 51 measured crystals, with r²SCAN's elastic constants, Slack's was typically off by a factor of 2.6, either way. The ground state's own program gives the stresses. Our own scripts fit the elastic constants to them, and apply the published formulas."}, "values": {"longitudinal_sound_speed_of_a_polycrystal_in_km/s": null, "shear_sound_speed_of_a_polycrystal_in_km/s": null, "Debye_mean_of_the_sound_speeds_in_km/s": null, "highest_sound_speed_in_any_direction_in_km/s": null, "lowest_sound_speed_in_any_direction_in_km/s": null, "acoustic_impedance_of_a_polycrystal_in_MRayl": null, "Debye_temperature_from_the_elastic_constants_in_K": null, "least_lattice_thermal_conductivity_at_300_K_by_Cahill's_model_in_W/(m_K)": null, "lattice_thermal_conductivity_at_300_K_by_Slack's_formula_in_W/(m_K)": null}, "structure": {"cell": {"a": 10.876}, "sites": [["Ba", "2a", 0, 0, 0], ["Ba", "6c", 0.25, 0, 0.5], ["Ag", "6d", 0.25, 0.5, 0], ["Ge", "16i", 0.183, 0.183, 0.183], ["Ge", "24k", 0, 0.1153, 0.307]], "relaxed_in": "r²SCAN", "starting_structure": "a calculated one from the Materials Project"}, "notes_on_the_results": {"notes": ["Sound, from the elastic constants by VASP's r²SCAN: not settled, since a strained cell's calculation failed."]}, "run_times": {"this_calculation": ["The learned potential PET-OMat, finite-difference Hessian to precondition DFT's relaxation, 2 runs (54 atoms): 11 to 12 s each on 4 vCPUs (Intel Xeon).", "VASP, r²SCAN relaxation in a fixed cell for the elastic constants, unfinished (54 atoms, 6×6×6 k-mesh): 5.0 h on 32 vCPUs (AMD EPYC).", "Together these used 160 vCPU-hours."]}}